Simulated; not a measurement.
{"conductor": "CuAl2 (θ phase)", "grain_boundary": "asymmetric 31° boundary (-5 -3 4)/(-3 2 1)", "guest": "C", "series": ["C at the asymmetric 31° boundary (-5 -3 4)/(-3 2 1) of CuAl2 (θ phase)", "3.63 guests per nm² at the asymmetric 31° boundary (-5 -3 4)/(-3 2 1) of CuAl2 (θ phase)"], "method_of_the_energies": "Plane-wave PAW DFT in our DFT code, at 0 K, without vibrations or spin–orbit coupling. The periodic cell has 242 atoms, and two boundaries about 16 Å apart, which an inversion makes alike. r²SCAN relaxed its atoms (to 0.015 eV/Å, on a coarser mesh, and without the program's test for saddles) and its third vector. The energies are single points on a mesh of 18 k-points in the whole zone, in a single layer along the normal, with a Gaussian smearing of 0.15 eV extrapolated to none, and with the search for lower electronic states on. Those in PBEsol and RPBE are on r²SCAN's structures, scaled evenly to each method's own bulk volume. The plane waves fade out smoothly around 540 eV in r²SCAN, 510 eV in PBEsol and 510 eV in RPBE. The segregation energy is the mean cost of moving a guest to the boundary from the perfect crystal, so a negative one favours the boundary. In the perfect crystal the guest is taken as an added atom, and has the lowest of 3 forms that r²SCAN relaxed, in holes that a learned potential proposed. That cell is fixed, and has 144 sites and 66 k-points. Any of the host's formula units that are gained or lost count at the bulk's energy. The clean boundary has the same cutoffs and k-points.", "method_of_the_resistance": "Landauer transmission at zero bias between two semi-infinite perfect crystals, from plane-wave PAW DFT in our DFT code, in r²SCAN, PBEsol and LAK (the meta-GGA of Lebeda, Aschebrock and Kümmel), all on one structure. The junction's potential comes from a slab of 349 atoms, with about 15 Å or more of each crystal, k-points that span 38 Å or more, a Gaussian smearing of 0.1 eV and no search for lower electronic states. Each crystal's potential comes from a bulk run of its own. The plane waves fade out smoothly around 540 eV in r²SCAN, 510 eV in PBEsol and 570 eV in LAK. The conductance per area, G, is averaged over the electrons' energies at 300 K, with the atoms at rest, and is summed over 42 inequivalent k-points in r²SCAN, on a fixed mesh of 10×8. With G₁ and G₂ the perfect crystals' ballistic conductances, the specific resistance is 1/G − (1/G₁ + 1/G₂)/2, a formula that takes the arriving electrons' directions to be randomised. 1 fΩ m² is 10⁻¹⁵ Ω m². The junction is one boundary of the periodic cell, cut midway to the next on each side, and not relaxed again. The program's second, refined self-consistent run was left out.", "structure_found_by": "The clean boundary is the lowest that r²SCAN relaxed after a search on learned potentials. Each of its repeats was given 4 guests. 4 independent searches, and one more from their best, made 10,876 trials on the learned NEP89 and PET-MAD-XS, many with annealing, that varied the guests' places and the host's atoms. The learned PET-MAD ranked the best, and another learned potential annealed the lowest again. r²SCAN relaxed 21 candidates, and this is the lowest that ended soundly, as the relaxation's mesh ranked them. No larger repeat was tried, and the search kept the boundary to a layer about 10 Å thick. The host could rebuild, so the added resistance includes any change of the host's own form, and the segregation energy any gain that the clean boundary's search had missed.", "tests": "For three lone O and C atoms at such boundaries in Ru and Cu, finer meshes at the boundary changed the segregation energy by at most 0.025 eV (2.5%). A finer sum over k-points, with 15 Å of each crystal in place of 11, changed the added resistance by at most 3% of itself. Thicker grains weren't tested with a guest. Without one, grains about 1.7 times as thick changed the resistance by 7% in MoSi2, by 4% in Cu and by under 2% in seven other conductors. On 15 ordered grain boundaries in 11 conductors, 25 Å of each crystal in the slab changed the resistance by at most 0.5%. As a second code, SIESTA with TBtrans repeated 21 of our smaller general boundaries and faults in PBEsol, on the same structures and by the same formula. Of those, 9 had guests, and all were drawn at random. Our DFT code's whole resistance differed from SIESTA's by a median 0.9%, and by at most 19%.", "lab_check": "We found no usable measurement of what a known amount of an impurity adds to a boundary's resistance. On elemental metals' clean boundaries this method missed its lab check, as in earlier studies, since real polycrystals resisted up to several times as much. These energies haven't been compared with measurements.", "geometry": {"chosen": "At random, from the boundaries with unlike planes on the two sides that fit a small periodic cell, are turned by over 15° and lie over 10° from a symmetric one. It stands for a general boundary, but isn't a draw from a real film's.", "lower grain": {"plane": "(-5 -3 4)", "along_x": "[1 -3 -1]"}, "upper grain": {"plane": "(-3 2 1)", "along_x": "[-1 -1 -1]"}, "disorientation_deg": 31, "that_smallest_equivalent_rotation's_axis_from_the_boundary's_normal_deg": 90, "largest_strain_of_either_grain_in_the_plane_percent": 0.4, "r²SCAN_lattice_constants_A": [6.001, 6.001, 4.8]}, "doubts": ["Some of these results are doubtful; see the notes after them."], "guests_per_nm2": 3.63, "segregation_energy_eV": {"r²SCAN": -0.66, "PBEsol": -0.6, "RPBE": -0.53}, "resistance": {"r²SCAN": {"specific_resistance_fOhm_m2": 1.23, "conductance_per_fOhm_m2": 0.437, "perfect_crystal's_ballistic_conductance_per_fOhm_m2": {"lower grain": 0.962, "upper grain": 0.933}, "percent_of_channels_reflected": {"lower grain": 54.6, "upper grain": 53.1}, "percent_that_must_reflect_for_want_of_a_channel_at_the_same_wavevector_of_this_cell": {"lower grain": 7.0, "upper grain": 4.0}, "change_in_the_resistance_on_every_other_k_point_percent": 2.2}, "PBEsol": {"specific_resistance_fOhm_m2": 1.16, "conductance_per_fOhm_m2": 0.4593, "perfect_crystal's_ballistic_conductance_per_fOhm_m2": {"lower grain": 0.995, "upper grain": 0.964}, "percent_of_channels_reflected": {"lower grain": 53.8, "upper grain": 52.4}, "percent_that_must_reflect_for_want_of_a_channel_at_the_same_wavevector_of_this_cell": {"lower grain": 6.0, "upper grain": 3.0}, "change_in_the_resistance_on_every_other_k_point_percent": 2.6}, "LAK": {"specific_resistance_fOhm_m2": 1.27, "conductance_per_fOhm_m2": 0.4258, "perfect_crystal's_ballistic_conductance_per_fOhm_m2": {"lower grain": 0.944, "upper grain": 0.915}, "percent_of_channels_reflected": {"lower grain": 54.9, "upper grain": 53.5}, "percent_that_must_reflect_for_want_of_a_channel_at_the_same_wavevector_of_this_cell": {"lower grain": 7.0, "upper grain": 4.0}, "change_in_the_resistance_on_every_other_k_point_percent": 2.1}}, "its_range_across_methods_as_percent_of_their_mean": 9.5, "resistivity_that_one_such_boundary_across_a_line_every_10_nm_would_add_uOhm_cm": {"r²SCAN": 12.3, "PBEsol": 11.6, "LAK": 12.7}, "the_clean_boundary": {"r²SCAN_energy_J_m2": 0.49, "specific_resistance_fOhm_m2": {"r²SCAN": 0.999, "PBEsol": 0.932, "LAK": 1.03}}, "added_resistance": {"fOhm_m2": {"r²SCAN": 0.234, "PBEsol": 0.225, "LAK": 0.238}, "as_percent_of_the_clean": {"r²SCAN": 23.4, "PBEsol": 24.1, "LAK": 23.1}, "agreement": "Every method has the resistance rise.", "fOhm_m2_on_every_other_k_point": {"r²SCAN": 0.255, "PBEsol": 0.238, "LAK": 0.26}}, "the_boundary": {"about": "In r²SCAN, against the perfect crystal with as many atoms. An atom is disturbed if its dozen or so nearest neighbours lie, as a root mean square, over 0.24 Å from their places on either side, where one of the wrong element counts as missing. Those counts, the distances and the holes are of the host's atoms alone. A guest's neighbours reach to 1.25 times its shortest bond to another element, allowing for the atoms' sizes.", "guests": [{"height_over_the_boundary's_plane_A": 1.1, "neighbours_A": [["Al", 1.96], ["Al", 1.97], ["Al", 1.98], ["Al", 2.05], ["Al", 2.08]], "Voronoi_volume_A3": 10.2}, {"height_over_the_boundary's_plane_A": -0.2, "neighbours_A": [["Al", 1.97], ["Al", 2.06], ["Al", 2.11], ["Al", 2.11], ["Al", 2.22], ["Cu", 2.23]], "Voronoi_volume_A3": 10.3}, {"height_over_the_boundary's_plane_A": 1.9, "neighbours_A": [["Al", 2.01], ["Al", 2.02], ["Al", 2.02], ["Al", 2.03], ["Al", 2.06]], "Voronoi_volume_A3": 10.4}, {"height_over_the_boundary's_plane_A": -0.8, "neighbours_A": [["Al", 2.02], ["Al", 2.02], ["Al", 2.03], ["Al", 2.04], ["Al", 2.05]], "Voronoi_volume_A3": 10.5}], "the_guest_in_the_bulk": {"sort": "an added atom", "neighbours_A": [["Al", 1.96], ["Al", 1.96], ["Al", 1.96], ["Al", 1.96]], "Voronoi_volume_A3": 10.9}, "with_the_guests": {"repeat's_area_A2": 110.3, "excess_volume_A3_per_A2": 0.31, "disturbed_atoms_per_nm2": 55.3, "thickness_of_their_layer_A": 9.3, "change_in_pairs_within_2.96_A_per_nm2": {"Al–Al": 21.8, "Al–Cu": -8.2, "Cu–Cu": 0.9}, "shortest_distances_A": {"Al–Al": {"here": 2.55, "in_the_bulk": 2.7}, "Al–Cu": {"here": 2.41, "in_the_bulk": 2.56}, "Cu–Cu": {"here": 2.35, "in_the_bulk": 2.4}}, "roomiest_hole's_distance_to_its_atoms_A": {"here": 2.16, "in_the_bulk": 1.85}}, "clean": {"repeat's_area_A2": 110.3, "excess_volume_A3_per_A2": 0.05, "disturbed_atoms_per_nm2": 42.6, "thickness_of_their_layer_A": 7.5, "change_in_pairs_within_2.96_A_per_nm2": {"Al–Al": 19.9, "Al–Cu": -2.7, "Cu–Cu": -0.9}, "shortest_distances_A": {"Al–Al": {"here": 2.62, "in_the_bulk": 2.7}, "Al–Cu": {"here": 2.34, "in_the_bulk": 2.56}, "Cu–Cu": {"here": 2.35, "in_the_bulk": 2.4}}, "roomiest_hole's_distance_to_its_atoms_A": {"here": 2.13, "in_the_bulk": 1.85}}}, "structure": {"repeat_in_the_plane_A": [[9.7691, 0.0, 0.0], [3.799, 11.289, 0.0]], "lower_crystal": {"fills_the_heights_below_A": 0.0, "vectors_A": [[-9.7691, 0.0, 0.0], [-3.799, -11.289, 0.0], [3.1029, 3.6834, 0.7826]], "atoms_A": [["Cu", 4.945, 4.665, 0.39], ["Cu", 4.364, 6.385, 1.958], ["Al", 1.897, 4.62, -2.565], ["Al", 6.161, 6.907, 0.218], ["Al", 4.988, 5.257, -2.099], ["Al", 3.07, 6.271, -0.249]]}, "atoms_between_A": [["Al", 10.509, 5.013, 0.215], ["Al", 6.177, 6.9, 0.233], ["Cu", 4.94, 4.679, 0.373], ["Cu", 11.73, 10.326, 0.398], ["Al", 6.18, 9.915, 0.546], ["Al", 10.514, 8.075, 0.588], ["Al", 9.251, 10.561, 0.991], ["Al", 3.823, 8.685, 1.057], ["Cu", 1.256, 2.716, 1.133], ["Cu", 8.062, 8.331, 1.198], ["Al", 5.463, 2.37, 1.288], ["Al", 9.79, 0.5, 1.322], ["Al", 3.139, 1.055, 1.775], ["Al", 8.563, 3.006, 1.792], ["Cu", 7.303, 0.782, 1.91], ["Cu", 4.392, 6.388, 1.979], ["Al", 3.134, 4.15, 2.084], ["Al", 8.614, 6.027, 2.105], ["Al", 11.743, 6.698, 2.568], ["Al", 6.237, 4.778, 2.623], ["Cu", 10.48, 4.433, 2.71], ["Cu", 7.434, 9.997, 2.775], ["Al", 11.683, 9.735, 2.864], ["Al", 6.299, 7.76, 2.989], ["Al", 4.96, 10.35, 3.271], ["Al", 9.327, 8.471, 3.425], ["Cu", 6.755, 2.486, 3.54], ["Al", 1.219, 2.09, 3.56], ["Cu", 3.873, 8.113, 3.61], ["Al", 5.55, 0.195, 3.618], ["Al", 4.284, 2.709, 3.982], ["Al", 8.636, 0.898, 4.048], ["Cu", 3.091, 0.474, 4.232], ["Cu", 10.023, 6.193, 4.24], ["Al", 4.186, 5.697, 4.406], ["Al", 8.729, 3.791, 4.5], ["Al", 7.679, 6.27, 4.856], ["Cu", 12.888, 10.006, 5.005], ["Al", 1.781, 4.451, 5.108], ["Cu", 6.136, 4.305, 5.139], ["Al", 11.869, 7.673, 5.302], ["Al", 7.522, 9.463, 5.478], ["Al", 10.48, 10.112, 5.642], ["Cu", 2.294, 2.12, 5.823], ["Cu", 9.433, 7.834, 5.909], ["Al", 5.25, 11.057, 5.928], ["Al", 5.69, 7.374, 6.008], ["Al", 6.941, 2.19, 6.069], ["Al", 4.508, 0.748, 6.191], ["Al", 4.051, 3.741, 6.444], ["Cu", 9.624, 5.316, 6.547], ["C", 5.896, 9.302, 6.679], ["Al", 9.574, 2.838, 6.876], ["Al", 8.824, 0.13, 7.061], ["Al", 3.931, 8.937, 7.065], ["Al", 3.407, 6.232, 7.21], ["C", 0.851, 1.213, 7.262], ["Cu", 6.423, 0.36, 7.601], ["Al", 7.944, 6.877, 7.62], ["Cu", 9.118, 9.44, 7.738], ["Al", 6.362, 4.541, 7.786], ["Al", 10.767, 7.327, 8.008], ["Cu", 5.101, 2.269, 8.147], ["Al", 2.539, 1.9, 8.315], ["Al", 11.196, 4.504, 8.34], ["Cu", 5.402, 6.865, 8.482], ["Al", 6.623, 9.585, 8.544], ["C", 13.112, 10.057, 8.559], ["Cu", 8.73, 4.259, 8.756], ["Cu", 3.861, 4.211, 8.864], ["Al", 7.472, 2.15, 8.961], ["Al", 11.247, 10.131, 9.178], ["Al", 0.711, 0.214, 9.243], ["C", 2.723, 0.185, 9.351], ["Al", 4.737, 0.073, 9.498], ["Cu", 2.649, 6.177, 9.682], ["Al", 3.802, 8.483, 9.789], ["Cu", 7.398, 6.003, 9.808], ["Al", 8.668, 8.269, 9.929], ["Al", 9.877, 5.765, 10.469], ["Cu", 11.122, 7.982, 10.504], ["Al", 9.867, 2.723, 10.517], ["Cu", 6.238, 8.007, 10.534], ["Al", 5.093, 2.743, 10.622], ["Al", 5.003, 5.721, 10.64], ["Al", 2.501, 3.959, 11.052], ["Al", 7.461, 3.949, 11.16], ["Cu", 9.964, 9.949, 11.287], ["Al", 2.559, 0.747, 11.295], ["Al", 7.428, 0.88, 11.36], ["Cu", 5.067, 9.836, 11.47], ["Cu", 9.885, 0.582, 11.896], ["Cu", 4.995, 0.565, 12.022], ["Al", 12.384, 9.657, 12.041], ["Al", 7.532, 9.577, 12.096], ["Al", 2.625, 6.546, 12.204], ["Al", 7.532, 6.567, 12.254], ["Al", 9.924, 7.796, 12.73], ["Cu", 3.733, 2.457, 12.749], ["Al", 5.01, 7.72, 12.775], ["Cu", 8.703, 2.497, 12.826], ["Al", 9.934, 4.697, 12.923], ["Al", 5.046, 4.624, 13.043], ["Al", 1.337, 2.156, 13.508], ["Al", 6.241, 2.167, 13.549], ["Cu", 2.59, 4.391, 13.607], ["Cu", 7.505, 4.394, 13.673], ["Al", 10.087, 10.433, 13.773], ["Al", 5.186, 10.433, 13.833], ["Al", 8.667, 0.375, 14.238], ["Al", 3.761, 0.355, 14.24], ["Cu", 11.185, 6.313, 14.422], ["Cu", 6.301, 6.302, 14.46], ["Al", 12.455, 8.533, 14.474], ["Al", 7.576, 8.506, 14.533], ["Al", 3.843, 6.023, 15.159], ["Al", 8.761, 6.037, 15.165], ["Cu", 10.042, 8.267, 15.209], ["Cu", 5.118, 8.244, 15.235], ["Al", 3.881, 2.969, 15.296], ["Al", 8.777, 2.965, 15.342]], "upper_crystal": {"fills_the_heights_above_A": 15.593, "vectors_A": [[-4.8846, 0.0, 0.0], [1.0856, -11.289, 0.0], [-2.3837, 3.8727, 1.57]], "atoms_A": [["Cu", 11.197, 6.316, 14.416], ["Cu", 10.008, 8.255, 15.199], ["Al", 8.775, 2.963, 15.343], ["Al", 9.929, 7.736, 12.702], ["Al", 9.948, 4.67, 12.918], ["Al", 8.756, 6.029, 15.128]]}}, "notes_on_the_results": {"doubts": ["The host has changed its form, which the added resistance includes. With the guests taken out again, r²SCAN relaxes it to 0.85 eV a repeat above the clean form, where it has 1.03 fΩ m² against the clean form's 0.999.", "Fewer than two of the independent searches ended on a form that r²SCAN puts within 0.03 J/m² of this one, so a lower one may well exist."]}, "run_times": ["search for the boundary's low forms, on the learned potentials NEP89, PET-MAD-XS and PET-MAD, 5 runs: 5,646 to 5,705 s each on 32 vCPUs (AMD EPYC).", "anneals by molecular dynamics, and relaxations with a learned potential, and not DFT, 2 runs (242 to 248 atoms): 745 to 831 s each on one shared H100.", "r²SCAN relaxation of a form of the boundary, in our DFT code, 21 runs (242 to 248 atoms): 130 to 759 s each on 16 vCPUs (AMD EPYC, AMD EPYC 9755, AMD EPYC 9R45, Intel Xeon, Intel Xeon 6975P-C, Intel Xeon Platinum 8488C).", "r²SCAN single points of the grains' perfect crystals, in our DFT code (6 atoms): 6 s on one H200.", "r²SCAN relaxation of the clean boundary, in our DFT code (234 atoms): 15 s on one H200.", "relaxations of the guest in the perfect crystal's holes, on the learned potential PET-MAD (145 atoms): 121 s on 32 vCPUs (AMD EPYC).", "r²SCAN relaxation of the guest in the perfect crystal, in our DFT code, 3 runs (145 atoms): 13 to 15 s each on one H200.", "r²SCAN single point of the perfect supercell, in our DFT code, 2 runs (144 atoms): 9 to 60 s each on one H200.", "r²SCAN single point of the guest in the perfect crystal, in our DFT code (145 atoms): 52 s on one H200.", "PBEsol relaxation of the bulk, in our DFT code (6 atoms): 36 s on 16 vCPUs (AMD EPYC).", "PBEsol single point of the guest in the perfect crystal, in our DFT code (145 atoms): 30 s on one H200.", "PBEsol single point of the perfect supercell, in our DFT code (144 atoms): 23 s on one H200.", "RPBE relaxation of the bulk, in our DFT code (6 atoms): 35 s on 16 vCPUs (AMD EPYC).", "RPBE single point of the guest in the perfect crystal, in our DFT code (145 atoms): 40 s on one H200.", "RPBE single point of the perfect supercell, in our DFT code (144 atoms): 26 s on one H200.", "r²SCAN single point of the bicrystal with its guests, in our DFT code (242 atoms): 53 s on one H100.", "r²SCAN single points of the grains' perfect crystals, in our DFT code (6 atoms): 16 s on one H100.", "PBEsol single point of the bicrystal with its guests, in our DFT code (242 atoms): 29 s on one H100.", "PBEsol single points of the grains' perfect crystals, in our DFT code (6 atoms): 13 s on one H100.", "RPBE single point of the bicrystal with its guests, in our DFT code (242 atoms): 32 s on one H100.", "RPBE single points of the grains' perfect crystals, in our DFT code (6 atoms): 15 s on one H100.", "r²SCAN single point of the bicrystal, in our DFT code (234 atoms): 45 s on one H100.", "PBEsol single point of the bicrystal, in our DFT code (234 atoms): 30 s on one H100.", "RPBE single point of the bicrystal, in our DFT code (234 atoms): 33 s on one H100.", "r²SCAN transmission in our DFT code, 3 runs (345 to 349 atoms): 148 to 157 s each on one H100.", "PBEsol transmission in our DFT code, 2 runs (345 to 349 atoms): 131 to 132 s each on one H100.", "LAK transmission in our DFT code, 2 runs (345 to 349 atoms): 161 to 163 s each on one H100.", "r²SCAN relaxation of the boundary with its guests taken out again, in our DFT code (234 atoms): 16 s on one H100."]}